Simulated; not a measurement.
{"formula": "Ta2PtS7", "space_group": "C2/m", "property": "relaxed structure and formation energy", "method": {"name": "r²SCAN+rVV10", "program": "dft", "known_error": "On layered crystals in our tests, it missed measured formation enthalpies by 0.08 eV per atom and volumes by 1.9% on average. Its competing phases and elements may have used one too. Put on one zero, their energies agreed within 0.13 meV per atom in nine of ten, but about one magnetic run in fifty ended in another state."}, "notes": ["The values with spin–orbit coupling rest on a further run, with no atom moved. All the others leave it out.", "The hull is built from a list of measured and predicted phases of these elements, in the same method. Most of those were relaxed by a learned potential and then loosely by DFT, which in a few left the potential's cell as it was.", "In our tests the cohesive energies of 22 transition metals missed by 0.4 eV per atom on average, and a compound carries its elements' errors in proportion.", "A label such as Ta1 counts that element's sites, in the structure's order.", "The formation energy is relative to fcc Pt, bcc Ta and orthorhombic S₈.", "Our list of phases has no other structure of this formula, so none was compared."], "caution": "Some of these results are doubtful; see the notes after them.", "structure": {"cell": {"a": 13.454, "b": 3.42, "c": 18.139, "beta": 109.27}, "sites": [["Pt", "4i", 0.1899, 0, 0.2128], ["Ta", "4i", 0.2654, 0, 0.9088], ["Ta", "4i", 0.3427, 0, 0.5989], ["S", "4i", 0.0297, 0, 0.4159], ["S", "4i", 0.0699, 0, 0.3004], ["S", "4i", 0.1425, 0, 0.9925], ["S", "4i", 0.2341, 0, 0.6961], ["S", "4i", 0.301, 0, 0.4493], ["S", "4i", 0.3514, 0, 0.167], ["S", "4i", 0.416, 0, 0.8682]], "relaxed_in": "r²SCAN+rVV10", "before_relaxation": {"source": "a guess, made by putting other elements into another crystal's structure, and relaxing or resizing it with learned potentials", "space_group": "C2/m", "cell": {"a": 14.984, "b": 3.435, "c": 18.596, "beta": 109.82}, "sites": [["Pt", "4i", 0.2114, 0, 0.2139], ["Ta", "4i", 0.2547, 0, 0.906], ["Ta", "4i", 0.3212, 0, 0.5986], ["S", "4i", 0.0556, 0, 0.4057], ["S", "4i", 0.0907, 0, 0.3046], ["S", "4i", 0.1571, 0, 0.9985], ["S", "4i", 0.2254, 0, 0.6944], ["S", "4i", 0.3035, 0, 0.4537], ["S", "4i", 0.3558, 0, 0.161], ["S", "4i", 0.3862, 0, 0.8609]]}}, "values": {"formation_energy_eV_per_atom": -0.863, "energy_above_hull_meV_per_atom": 37, "cohesive_energy_eV_per_atom": 5.3, "band_gap_eV": 0.0, "states_at_fermi_level_per_eV_per_atom": 0.08, "unenhanced_sommerfeld_coefficient_mJ_per_K2_per_mol_of_atoms": 0.19, "density_g_per_cm3": 6.59, "volume_Å3_per_atom": 19.69, "magnetic_order": "none", "formation_energy_with_spin_orbit_eV_per_atom": -0.857, "band_gap_with_spin_orbit_eV": 0.0, "states_at_fermi_level_with_spin_orbit_per_eV_per_atom": 0.09, "dimensions_of_bonding": 2, "is_polar": false, "nearest_neighbours_Å": {"S–S": 2.33, "Pt–S": 2.36, "Ta–S": 2.37}, "neighbours": {"Pt": "6 S at 2.36 to 2.61 Å and 2 Ta at 3.00 Å [PtS₆ octahedron, uneven bonds, angles 78 to 101°]", "Ta1": "6 S at 2.37 to 2.59 Å and 2 Pt at 3.00 Å [TaS₆ octahedron, angles 81 to 107°]", "Ta2": "8 S at 2.49 to 2.63 Å", "S1": "1 S at 2.33 Å and 2 Ta at 2.50 Å", "S2": "1 S at 2.33 Å, 2 Ta at 2.49 Å and 1 Pt at 2.61 Å", "S3 and S5": "3 Ta at 2.49 to 2.59 Å", "S4 and S7": "2 Pt at 2.36 to 2.39 Å and 1 Ta at 2.37 to 2.63 Å", "S6": "2 Ta at 2.42 Å and 1 Pt at 2.57 Å"}, "shortest_distances_of_other_pairs_Å": {"Pt–Pt": 3.42, "Ta–Ta": 3.42}, "lowest_mixture_of_other_formulas": [{"formula": "Ta2PtS6", "space_group": "C2/m", "share_of_atoms": 0.45, "formation_energy_eV_per_atom": -0.995, "structure_is_by_analogy": true}, {"formula": "TaS3", "space_group": "P2_1/m", "share_of_atoms": 0.4, "formation_energy_eV_per_atom": -0.964, "structure_is_from": "the Materials Project"}, {"formula": "PtS2", "space_group": "P-3m1", "share_of_atoms": 0.15, "formation_energy_eV_per_atom": -0.444, "structure_is_from": "the Materials Project"}], "energy_above_that_mixture_meV_per_atom": 37}, "notes_on_the_results": {"notes": ["DFT reaches this structure both by itself and after a learned potential has taken the relaxation's first steps. No distortion of lower symmetry was looked for, except any that an order of spins or orbitals brings, so the crystal may be unstable against one.", "The states at the Fermi level are averaged over about 0.1 eV. Its bands overlap so little that this average may be what gives it most of them, so they and the Sommerfeld coefficient are only rough.", "The crystal's relaxation moved far from the starting structure.", "Through its 6 S, Pt shares edges with 2 Pt and 4 Ta. Through its 6 S, Ta1 shares edges with 2 Pt and 4 Ta. Through its 8 S, Ta2 shares faces with 2 Ta, and edges with 2 Pt and 2 Ta.", "The strongest bonds, judged by their lengths, form layers, and the shortest contact between those is S–S at 3.39 Å.", "No lower state came from starting with parallel spins.", "It has no gap, as the valence and conduction bands overlap, by at least 0.09 eV.", "With spin–orbit coupling it has no gap, as the valence and conduction bands overlap by at least 0.09 eV. Without it there is none, as they overlap by at least 0.09 eV. The two overlaps come from different k-points, so a change in them needn't all be the coupling's.", "Its bands, in r²SCAN+rVV10, touch or overlap only slightly, and that functional can close a real gap."]}, "run_times": {"relaxation_and_ground_state": ["The learned potential PET-MAD, first guess at the structure, which DFT may not use (20 atoms): 21 s on 4 vCPUs (AMD EPYC).", "r²SCAN+rVV10 single point, 5 runs (20 atoms): from 8 s (108 k-points, light settings) to 16 s (108 k-points, spin-polarised, light settings) on 16 vCPUs (AMD EPYC), summing to 63 s.", "r²SCAN+rVV10 relaxation, 5 runs (20 atoms): from 16 s (48 k-points, 7 steps) to 47 s (108 k-points, 12 steps) on 16 vCPUs (AMD EPYC), summing to 1.9 min.", "r²SCAN+rVV10 single point with band energies, 3 runs (20 atoms, 144 k-points): from 14 s (bands at 21 k-points) to 23 s (bands at 177 k-points) on 16 vCPUs (AMD EPYC), summing to 54 s.", "r²SCAN+rVV10 single point with density of states (20 atoms, 100 k-points, 800-point k-mesh for the density of states): 27 s on 16 vCPUs (AMD EPYC).", "r²SCAN+rVV10+SOC single point with density of states (20 atoms, 100 k-points, 800-point k-mesh for the density of states): 1.9 min on 16 vCPUs (AMD EPYC).", "r²SCAN+rVV10+SOC single point with band energies (20 atoms, 100 k-points, bands at 13 k-points): 31 s on 16 vCPUs (AMD EPYC).", "Together these used 1.8 vCPU-hours."]}}